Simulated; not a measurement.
{"formula": "TaFe4Ru", "space_group": "F-43m", "property": "plasma frequency and Fermi velocity", "method": {"name": "r²SCAN", "program": "The DFT code and BoltzTraP2 26.3.1", "known_error": "In our tests on 28 metals, its plasma frequencies missed the measured ones by 13% in the median and were mostly too high, most of all in the magnets Fe and FeSn, at 1.7 and 2.6 times the measured."}, "notes": ["BoltzTraP2 interpolated the bands from 104 irreducible k-points. The sums over the Fermi surface are at 300 K, without spin–orbit coupling. The plasma frequency is Drude's, unscreened. All electrons are taken to have one mean free path λ, which isn't calculated. Correlations that make electrons heavier are left out.", "These are the figures of the magnetic order that is given, and can change much with that order.", "The remaining notes are on the crystal's structure and ground state.", "r²SCAN puts the magnetic metals Cr, Fe and Co too low in energy beside many of their compounds, so one that has been made can seem unstable, most of all where that element is among its competing phases.", "The magnetic orders were compared without spin–orbit coupling, which is strong on Ru, and can change which is lowest.", "r²SCAN can give a metal moments that are too large, or that the real one lacks, and can choose the wrong order."], "values": {"plasma_frequency_eV": 3.43, "rms_fermi_velocity_1e5_m_per_s": 2.77, "resistivity_times_mean_free_path_1e-16_ohm_m2": 12.8, "spin_polarisation_of_current_percent": 16}, "structure": {"cell": {"a": 6.791}, "sites": [["Ta", "4a", 0, 0, 0], ["Fe", "16e", 0.6248, 0.6248, 0.6248], ["Ru", "4c", 0.25, 0.25, 0.25]], "relaxed_in": "r²SCAN", "starting_structure": "a calculated one from the Alexandria database"}, "ground_state": {"method": "r²SCAN", "program": "dft", "energy_above_hull_meV_per_atom": 80, "magnetic_order": "ferromagnetic"}, "notes_on_the_results": {"notes": ["The mean plasma frequency is 2.61 eV for the majority spin and 2.22 eV for the minority spin, which add in squares. In these sums the two spins have 0.24 and 0.52 states per eV and atom, with root-mean-square velocities of 3.74 and 2.17 × 10⁵ m/s. With one relaxation time, the current's spin polarisation is 16%, in favour of the majority spin."]}, "run_times": {"this_property": ["r²SCAN single point with band energies, 2 runs (6 atoms, 10×10×10 k-mesh, spin-polarised): 22 s (bands at 45 k-points) and 25 s (bands at 104 k-points) on 4 vCPUs (AMD EPYC).", "r²SCAN single point with band energies (6 atoms, 10×10×10 k-mesh, bands at 320 k-points, spin-polarised): 21 s on 16 vCPUs (AMD EPYC).", "BoltzTraP2, band interpolation and Boltzmann transport, 2 runs (6 atoms): 5 s (8 bands, 45 irreducible k-points) and 6 s (9 bands, 104 irreducible k-points) on 4 vCPUs (AMD EPYC).", "Together these used 9.5 vCPU-minutes."]}}